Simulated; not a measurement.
{"material": "Nb(110) on V-ended V₃Si(001) (A15 structure)", "family": "metal films on silicides and a germanide", "design": {"metal": "Nb(110)", "substrate": "V3Si(001):V"}, "interface": "Nb(110) on V-ended V₃Si(001) (A15 structure)", "metal_structure": "bcc", "model": "A clean film on a clean face, at 0 K. It is strained to a common cell with at least six of its atoms to a layer, and never to a smaller one or a multiple of that, even where the two lattices match, so it usually meets the face at many different sites. The work of adhesion is the work to part them, or twice the metal's surface energy if that is less. The contact angle follows from it by the Young–Dupré equation.", "method": "r²SCAN+rVV10 with PAW at 450 eV, in the DFT code. The learned potential PET-MAD searched for the face's reconstruction and the film's placing, and DFT relaxed the lowest that it found, with the ceramic's lower half held and the film's outer layers rigid. There is no dipole correction. Each material's crystal and surface energy, and an insulator's band edges, were calculated once beforehand, and aren't among this design's timed runs.", "check_against_measurements": {"summary": "No measurement of wetting was found for these crystals, so the values are unchecked. On insulating oxides and halides, the same method's changes were 0.73 J/m² off, against 0.84 for predicting none.", "properties": {}}, "warnings": ["This face's ending names its highest atoms, or an ionic crystal's highest cation, which needn't make up its whole outer plane."], "work_of_adhesion_J_per_m2": 4.4, "work_to_part_J_per_m2": 4.4, "work_to_part_before_sides_relax_J_per_m2": 5.15, "work_to_part_by_PET_MAD_J_per_m2": 3.69, "given_back_as_sides_relax_J_per_m2": {"film": 0.58, "ceramic": 0.17}, "contact_angle_degrees": 39, "metal_surface_energy_J_per_m2": 2.48, "ceramic_surface_energy_mean_of_both_faces_J_per_m2": 2.97, "first_layer_above_highest_ceramic_atom_angstrom": 1.53, "first_layer_to_nearest_ceramic_atom": {"Nb–V": {"least_angstrom": 2.18, "mean_angstrom": 2.64, "film_atoms": 14, "film_atoms_near_the_least": 5, "near_means_within_angstrom": 0.35}, "Nb–Si": {"least_angstrom": 2.61, "mean_angstrom": 3.44, "film_atoms": 14, "film_atoms_near_the_least": 5, "near_means_within_angstrom": 0.35}}, "in_the_top_angstrom_of_a_cell_of_the_bare_face": "1 V", "area_angstrom2": 109.0, "film_principal_strains": [0.0119, 0.0017], "angle_as_laid_between_film_shortest_in_plane_bond_and_face_shortest_repeat_degrees": 35.5, "k_mesh": [5, 1, 1], "crystals": ["V₃Si is indexed in Pm-3n, with a = 4.668 Å, as DFT relaxed it. It started from the Crystallography Open Database's entry 2300555, which PET-MAD relaxed first."], "structure_relaxed_by_PET_MAD": {"cell_angstrom": [[4.668, 0.0, 0.0], [0.0, 23.342, 0.0], [0.0, 0.0, 27.864]], "elements": ["V", "V", "V", "V", "V", "V", "V", "V", "V", "V", "Si", "Si", "Si", "Si", "Si", "V", "V", "V", "V", "V", "V", "V", "V", "V", "V", "V", "V", "V", "V", "V", "Si", "Si", "Si", "Si", "Si", "V", "V", "V", "V", "V", "V", "V", "V", "V", "V", "V", "V", "V", "V", "V", "Si", "Si", "Si", "Si", "Si", "V", "V", "V", "V", "V", "V", "V", "V", "V", "V", "V", "V", "V", "V", "V", "Si", "Si", "Si", "Si", "Si", "V", "V", "V", "V", "V", "Nb", "Nb", "Nb", "Nb", "Nb", "Nb", "Nb", "Nb", "Nb", "Nb", "Nb", "Nb", "Nb", "Nb", "Nb", "Nb", "Nb", "Nb", "Nb", "Nb", "Nb", "Nb", "Nb", "Nb", "Nb", "Nb", "Nb", "Nb", "Nb", "Nb", "Nb", "Nb", "Nb", "Nb", "Nb", "Nb", "Nb", "Nb", "Nb", "Nb", "Nb", "Nb", "Nb", "Nb", "Nb", "Nb", "Nb", "Nb", "Nb", "Nb", "Nb", "Nb", "Nb", "Nb", "Nb", "Nb"], "positions_angstrom": [[2.333, 3.515, 5.627], [2.333, 8.184, 5.627], [2.333, 12.852, 5.627], [2.333, 17.52, 5.627], [2.333, 22.189, 5.627], [2.333, 1.152, 5.628], [2.333, 5.821, 5.628], [2.333, 10.489, 5.628], [2.333, 15.158, 5.628], [2.333, 19.826, 5.628], [4.667, 0.0, 5.5], [4.667, 4.668, 5.5], [4.667, 9.337, 5.5], [4.667, 14.005, 5.5], [4.667, 18.674, 5.5], [4.667, 2.334, 6.493], [4.667, 7.003, 6.493], [4.667, 11.671, 6.493], [4.667, 16.34, 6.493], [4.667, 21.008, 6.493], [1.17, -0.0, 7.821], [1.17, 4.668, 7.821], [1.17, 9.337, 7.821], [1.17, 14.005, 7.821], [1.17, 18.674, 7.821], [3.497, 23.342, 7.821], [3.497, 4.668, 7.821], [3.497, 9.336, 7.821], [3.497, 14.005, 7.821], [3.497, 18.673, 7.821], [2.334, 2.334, 7.857], [2.334, 7.002, 7.857], [2.334, 11.671, 7.857], [2.334, 16.339, 7.857], [2.334, 21.008, 7.857], [0.0, 2.334, 8.978], [0.0, 7.003, 8.978], [0.0, 11.671, 8.978], [0.0, 16.34, 8.978], [0.0, 21.008, 8.978], [2.333, 3.473, 10.212], [2.333, 8.202, 10.11], [2.332, 12.828, 10.218], [2.331, 17.52, 10.125], [2.33, 22.185, 10.138], [2.33, 1.174, 10.214], [2.332, 5.801, 10.11], [2.333, 10.531, 10.216], [2.332, 15.156, 10.134], [2.33, 19.828, 10.128], [-0.004, 0.008, 10.178], [-0.002, 4.635, 10.169], [-0.002, 9.368, 10.169], [-0.003, 13.992, 10.178], [-0.004, 18.674, 10.152], [4.669, 2.308, 11.406], [4.67, 7.002, 11.258], [4.669, 11.693, 11.412], [4.666, 16.347, 11.286], [4.662, 21.0, 11.293], [1.155, -0.063, 12.542], [1.165, 4.675, 12.529], [1.165, 9.325, 12.529], [1.166, 14.066, 12.526], [1.151, 18.67, 12.511], [3.492, -0.065, 12.507], [3.51, 4.678, 12.535], [3.51, 9.323, 12.532], [3.502, 14.068, 12.526], [3.514, 18.672, 12.512], [2.335, 2.307, 12.62], [2.334, 7.002, 12.331], [2.336, 11.695, 12.629], [2.33, 16.384, 12.383], [2.318, 20.961, 12.395], [-0.0, 2.433, 13.683], [-0.001, 6.999, 13.438], [0.005, 11.599, 13.691], [-0.005, 16.446, 13.517], [-0.024, 20.892, 13.527], [4.718, 2.008, 15.85], [7.026, 3.657, 15.12], [4.683, 5.169, 15.226], [7.014, 6.98, 14.985], [4.681, 8.802, 15.225], [7.015, 10.314, 15.118], [4.68, 11.939, 15.87], [7.016, 13.395, 15.11], [4.68, 15.042, 15.349], [7.008, 16.945, 15.038], [4.674, 18.647, 15.251], [7.01, 20.34, 15.048], [4.715, 22.238, 15.377], [7.062, 0.568, 15.107], [4.696, 0.219, 17.767], [7.034, 2.003, 17.748], [4.687, 3.781, 17.777], [7.02, 5.373, 17.616], [4.683, 6.976, 17.589], [7.019, 8.575, 17.615], [4.685, 10.164, 17.783], [7.019, 11.949, 17.754], [4.686, 13.736, 17.772], [7.02, 15.344, 17.613], [4.682, 16.992, 17.622], [7.017, 18.64, 17.582], [4.686, 20.288, 17.629], [7.032, 21.942, 17.612], [4.687, 1.969, 20.034], [7.022, 3.637, 20.034], [4.687, 5.304, 20.034], [7.022, 6.971, 20.034], [4.687, 8.638, 20.034], [7.022, 10.306, 20.034], [4.687, 11.973, 20.034], [7.022, 13.64, 20.034], [4.687, 15.308, 20.034], [7.022, 16.975, 20.034], [4.687, 18.642, 20.034], [7.022, 20.31, 20.034], [4.687, 21.977, 20.034], [7.022, 0.302, 20.034], [4.687, 0.302, 22.364], [7.022, 1.969, 22.364], [4.687, 3.637, 22.364], [7.022, 5.304, 22.364], [4.687, 6.971, 22.364], [7.022, 8.638, 22.364], [4.687, 10.306, 22.364], [7.022, 11.973, 22.364], [4.687, 13.64, 22.364], [7.022, 15.308, 22.364], [4.687, 16.975, 22.364], [7.022, 18.642, 22.364], [4.687, 20.31, 22.364], [7.022, 21.977, 22.364]]}, "structure_relaxed_by_DFT": {"cell_angstrom": [[4.668, 0.0, 0.0], [0.0, 23.342, 0.0], [0.0, 0.0, 27.864]], "elements": ["V", "V", "V", "V", "V", "V", "V", "V", "V", "V", "Si", "Si", "Si", "Si", "Si", "V", "V", "V", "V", "V", "V", "V", "V", "V", "V", "V", "V", "V", "V", "V", "Si", "Si", "Si", "Si", "Si", "V", "V", "V", "V", "V", "V", "V", "V", "V", "V", "V", "V", "V", "V", "V", "Si", "Si", "Si", "Si", "Si", "V", "V", "V", "V", "V", "V", "V", "V", "V", "V", "V", "V", "V", "V", "V", "Si", "Si", "Si", "Si", "Si", "V", "V", "V", "V", "V", "Nb", "Nb", "Nb", "Nb", "Nb", "Nb", "Nb", "Nb", "Nb", "Nb", "Nb", "Nb", "Nb", "Nb", "Nb", "Nb", "Nb", "Nb", "Nb", "Nb", "Nb", "Nb", "Nb", "Nb", "Nb", "Nb", "Nb", "Nb", "Nb", "Nb", "Nb", "Nb", "Nb", "Nb", "Nb", "Nb", "Nb", "Nb", "Nb", "Nb", "Nb", "Nb", "Nb", "Nb", "Nb", "Nb", "Nb", "Nb", "Nb", "Nb", "Nb", "Nb", "Nb", "Nb", "Nb", "Nb"], "positions_angstrom": [[2.333, 3.515, 5.627], [2.333, 8.184, 5.627], [2.333, 12.852, 5.627], [2.333, 17.52, 5.627], [2.333, 22.189, 5.627], [2.333, 1.152, 5.628], [2.333, 5.821, 5.628], [2.333, 10.489, 5.628], [2.333, 15.158, 5.628], [2.333, 19.826, 5.628], [4.667, 0.0, 5.5], [4.667, 4.668, 5.5], [4.667, 9.337, 5.5], [4.667, 14.005, 5.5], [4.667, 18.674, 5.5], [4.667, 2.334, 6.493], [4.667, 7.003, 6.493], [4.667, 11.671, 6.493], [4.667, 16.34, 6.493], [4.667, 21.008, 6.493], [1.17, -0.0, 7.821], [1.17, 4.668, 7.821], [1.17, 9.337, 7.821], [1.17, 14.005, 7.821], [1.17, 18.674, 7.821], [3.497, 23.342, 7.821], [3.497, 4.668, 7.821], [3.497, 9.336, 7.821], [3.497, 14.005, 7.821], [3.497, 18.673, 7.821], [2.334, 2.334, 7.857], [2.334, 7.002, 7.857], [2.334, 11.671, 7.857], [2.334, 16.339, 7.857], [2.334, 21.008, 7.857], [0.0, 2.334, 8.978], [0.0, 7.003, 8.978], [0.0, 11.671, 8.978], [0.0, 16.34, 8.978], [0.0, 21.008, 8.978], [2.335, 3.478, 10.186], [2.335, 8.2, 10.084], [2.336, 12.831, 10.187], [2.336, 17.505, 10.112], [2.336, 22.175, 10.125], [2.336, 1.173, 10.186], [2.335, 5.805, 10.084], [2.335, 10.527, 10.188], [2.336, 15.17, 10.12], [2.336, 19.843, 10.114], [0.001, 0.014, 10.148], [0.001, 4.634, 10.15], [0.001, 9.372, 10.149], [0.001, 13.989, 10.147], [0.002, 18.674, 10.15], [4.671, 2.311, 11.387], [4.67, 7.002, 11.245], [4.671, 11.691, 11.391], [4.671, 16.33, 11.274], [4.672, 21.017, 11.279], [1.172, -0.038, 12.486], [1.175, 4.658, 12.508], [1.176, 9.349, 12.505], [1.168, 14.04, 12.49], [1.174, 18.67, 12.526], [3.51, -0.038, 12.503], [3.498, 4.659, 12.508], [3.498, 9.348, 12.505], [3.507, 14.041, 12.494], [3.502, 18.669, 12.529], [2.339, 2.31, 12.575], [2.336, 7.002, 12.272], [2.338, 11.695, 12.58], [2.338, 16.364, 12.356], [2.342, 20.978, 12.365], [0.006, 2.382, 13.653], [0.002, 7.002, 13.369], [0.005, 11.659, 13.665], [0.006, 16.49, 13.504], [0.011, 20.842, 13.508], [4.662, 2.071, 15.808], [7.005, 3.683, 15.062], [4.674, 5.182, 15.14], [7.008, 6.978, 14.88], [4.675, 8.792, 15.14], [7.009, 10.293, 15.058], [4.675, 11.883, 15.829], [7.008, 13.367, 15.079], [4.674, 14.934, 15.229], [7.01, 16.964, 14.964], [4.675, 18.654, 15.215], [7.009, 20.33, 14.971], [4.665, 22.356, 15.251], [6.992, 0.597, 15.089], [4.674, 0.218, 17.65], [7.006, 2.002, 17.633], [4.676, 3.814, 17.675], [7.01, 5.382, 17.516], [4.676, 6.976, 17.477], [7.011, 8.568, 17.514], [4.677, 10.13, 17.675], [7.011, 11.949, 17.641], [4.676, 13.737, 17.652], [7.01, 15.35, 17.492], [4.676, 16.994, 17.498], [7.011, 18.643, 17.5], [4.675, 20.292, 17.504], [7.007, 21.941, 17.494], [4.677, 1.97, 19.865], [7.011, 3.637, 19.865], [4.677, 5.304, 19.865], [7.011, 6.971, 19.865], [4.677, 8.639, 19.865], [7.011, 10.306, 19.865], [4.677, 11.973, 19.865], [7.011, 13.641, 19.865], [4.677, 15.308, 19.865], [7.011, 16.975, 19.865], [4.677, 18.642, 19.865], [7.011, 20.31, 19.865], [4.677, 21.977, 19.865], [7.011, 0.302, 19.865], [4.677, 0.302, 22.195], [7.011, 1.97, 22.195], [4.677, 3.637, 22.195], [7.011, 5.304, 22.195], [4.677, 6.971, 22.195], [7.011, 8.639, 22.195], [4.677, 10.306, 22.195], [7.011, 11.973, 22.195], [4.677, 13.641, 22.195], [7.011, 15.308, 22.195], [4.677, 16.975, 22.195], [7.011, 18.642, 22.195], [4.677, 20.31, 22.195], [7.011, 21.977, 22.195]]}, "run_times": ["search of a film's placings with PET-MAD (136 atoms): 84 s on 16 vCPUs (AMD EPYC).", "r²SCAN+rVV10 relaxation of a slab, 5 runs (56 to 136 atoms): 37 to 414 s each on 16 vCPUs (AMD EPYC)."]}